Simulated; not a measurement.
{"formula": "MgTiPt", "space_group": "P-3m1", "property": "optical response and colour of a metal", "method": {"name": "r²SCAN", "program": "dft", "known_error": "In our tests on 21 metals, its reflectance near 633 nm missed the measured one by 4 percentage points in the median, but by 19 to 28 in copper, TiN and AuAl₂, and in an earlier test by 38 in VN."}, "notes": ["The spectrum is that of independent particles, without local fields or spin–orbit coupling. The free electrons' damping isn't calculated, but taken as 0.1 eV. The transitions between bands are smeared by 0.1 eV, and their lifetimes, which would smooth peaks and dips, are left out.", "A reflectance is a flat surface's at normal incidence, and the colour is that of its mirror reflection in daylight. They and ε are means over polarisations. The film is free-standing and has that mean ε, and the sunlight is AM1.5G. The sphere is far smaller than the wavelength, and a value for a range is a mean over photon energy. The dip is the lowest clear local minimum from 390 to 750 nm, and its place is only rough.", "The lowest plasmon is taken as the first energy at which ε₁ rises through zero with an ε₂ under 2, or under 5 if that zero is sharp. The strongest peak of energy loss can lie far higher. Over 8 eV ε₁ often grazes zero, so the plasmon can be many eV wide, and another zero could have counted. Its energy hasn't been tested against measurement."], "structure": {"cell": {"a": 4.517, "c": 5.663}, "sites": [["Mg", "1a", 0, 0, 0], ["Mg", "1b", 0, 0, 0.5], ["Ti", "2d", "1/3", "2/3", 0.2053], ["Pt", "2d", "1/3", "2/3", 0.7449]], "relaxed_in": "r²SCAN", "starting_structure": "a calculated one from the Open Quantum Materials Database"}, "values": {"unscreened_plasma_energy_of_free_electrons_eV": 3.03, "least_unscreened_plasma_energy_over_polarisations_eV": 2.36, "polarisation_of_plasmon_and_onset": "across c", "lowest_plasmon_eV": 13.68, "interband_onset_eV": null, "reflectance_percent": {"450 nm": 47, "550 nm": 57, "633 nm": 58, "650 nm": 57}, "permittivity_at_633_nm": {"ε1": -3.2, "ε2": 24}, "dip_in_reflectance": {"wavelength_nm": 420, "reflectance_percent": 37}, "interband_ε2": {"0.5 eV": 74, "0.75 eV": 48, "1 eV": 35, "1.25 eV": 30, "1.5 eV": 26, "2 eV": 23, "3 eV": 9.1, "5 eV": 11}, "plasmonic_quality_−ε1/ε2_at_633_nm": 0.14, "colour_CIELAB": {"L*": 80, "a*": -4, "b*": 9, "C*": 10}, "sunlight_absorbed_by_an_opaque_piece_percent": 42, "daylight_through_a_10_nm_film_percent": 24, "width_of_hyperbolic_range_eV": 0.0, "absorption_of_a_small_sphere_in_water_um2_per_um3": {"400 to 700 nm": 20, "700 to 1350 nm": 5.1}, "mean_interband_ε2_from_800_to_2500_nm": 40}, "ground_state": {"method": "r²SCAN", "program": "dft", "energy_above_hull_meV_per_atom": 34, "magnetic_order": "none"}, "notes_on_the_results": {"notes": ["The free electrons' plasma energy is 3.03 eV (3.3 across c and 2.4 along c). The plasmon is given for light polarised across c, where the crystal conducts best. That polarisation's ε₁ first rises through zero at 2.77 eV, but with an ε₂ of 9.0 that is too damped to count as a plasmon. The lowest zero that is sharp, or has little loss, is the plasmon at 13.68 eV.", "Up to 8 eV, the mean ε₂ of the transitions between bands has local peaks of 11 at 3.2 eV and 13 at 5.3 eV. For light polarised across c, the ε₂ of the transitions between bands is already over 1 at 0.3 eV, the lowest energy that is looked at, so no onset is given. A clear window, in which it stays under 1 just above the plasmon, is looked for only where the plasmon lies under 5 eV.", "At 633 nm, depending on the polarisation, it reflects 55% across c and 65% along c, a contrast of 10 points.", "Between 0.5 and 5 eV, a small sphere of it in water absorbs with its most prominent peak at 2.84 eV, where its cross-section for each volume is 36 μm² per μm³ and ε is −3.5 + 5.7i for the polarisation that absorbs most. The sphere's plasmon needs ε₁ near −3.5 and a small ε₂.", "From 0.3 eV, the lowest energy that is looked at, to 1.88 eV, ε₁ is negative for one polarisation and positive for another, and that is the widest of several such stretches. But to count as hyperbolic it has to be larger in size than ε₂ in both, and no such range is 0.05 eV wide. Within that stretch it comes nearest at 0.60 eV, where ε is −26 + 76i across c and 21 + 61i along c."]}, "run_times": {"this_property": ["r²SCAN single point with independent-particle optics (6 atoms, 800 k-points, 92 bands, k·p interpolation between the k-points): 43 s on 4 vCPUs (AMD EPYC)."]}}